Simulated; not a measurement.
{"formula": "NpCuPO", "space_group": "P4/nmm", "property": "altermagnetism and spin splitting", "method": {"name": "r²SCAN", "program": "dft", "known_error": "Its classing of a given order agreed with a second analysis for all 137 antiferromagnets in our tests, so it is as sure as the calculated order and structure."}, "notes": ["These values belong to the calculated collinear order, which may well not be the real one, and another order would have others.", "In the calculated order, spins are opposed in all of the Np–Np pairs at 3.76 Å and in none at 3.80 Å. The real crystal's pattern can be another.", "The values leave out spin–orbit coupling.", "The remaining notes are on the crystal's structure and ground state.", "A partly filled 5f shell has several states in r²SCAN, and a calculation can end in one that is up to 0.1 eV per atom above the lowest, with another gap and another ranking of the magnetic orders. In our tests, r²SCAN's volumes for metals with moments on uranium, plutonium or americium ran from 6% too small to 15% too large.", "The moments on neptunium are the spins alone, without the orbital moment, which opposes the spin and is usually as large or larger. The real moments on neptunium, and their order, may be quite different, and in many such metals they vanish.", "DFT can miss strong correlation in the 5f bands of neptunium, so the real states at the Fermi level may be quite different.", "r²SCAN can give a metal moments that are too large, or that the real one lacks, and can choose the wrong order."], "caution": "The crystal's structure or ground state is in some doubt; see the notes after the results.", "structure": {"origin_choice": 2, "cell": {"a": 3.797, "c": 8.231}, "sites": [["Np", "2c", 0.25, 0.25, 0.3397], ["Cu", "2a", 0.75, 0.25, 0], ["P", "2c", 0.25, 0.25, 0.8283], ["O", "2b", 0.75, 0.25, 0.5]], "relaxed_in": "r²SCAN", "starting_structure": "a measured one from the Crystallography Open Database"}, "values": {"is_altermagnet": false, "largest_spin_moment_within_a_sphere_μB": 2.81}, "ground_state": {"method": "r²SCAN", "program": "dft", "energy_above_hull_meV_per_atom": 0, "magnetic_order": "antiferromagnetic"}, "notes_on_the_results": {"notes": ["It isn't an altermagnet, since an inversion takes one spin's atoms to the other's, which makes the two spins' bands the same at every k-point. None of the orders that were searched is one.", "The remaining notes are on the crystal's structure and ground state.", "A distortion to a lower symmetry strains the crystal by up to 0.4% and shifts atoms by up to 0.02 Å, which is averaged out in the structure that is given.", "The ground state's bands, in r²SCAN, touch or overlap only slightly, and that functional can close a real gap."]}}